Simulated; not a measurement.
{"formula": "TiMnCoRh", "space_group": "F-43m", "property": "magnetic moments under pressure", "method": {"name": "r²SCAN, from cells of slightly less and more volume with the shape and atoms relaxed, at 0 K", "program": "dft", "known_error": "In our tests of r²SCAN on three strongly magnetic metals, the net moment's fall with pressure was within 12% of the measured one in two of them, but three times too small in YFe₂, and in 29 crystals whose d ln m/d ln V was 1 or more, another meta-GGA found no magnetic order in half, and typically differed by a factor of two in the rest."}, "notes": ["The remaining notes are on the crystal's structure and ground state.", "r²SCAN puts the magnetic metals Cr, Fe and Co too low in energy beside many of their compounds, so one that has been made can seem unstable, most of all where that element is among its competing phases.", "r²SCAN can give a metal moments that are too large, or that the real one lacks, and can choose the wrong order."], "structure": {"cell": {"a": 6.01}, "sites": [["Ti", "4a", 0, 0, 0], ["Mn", "4b", 0.5, 0.5, 0.5], ["Co", "4c", 0.25, 0.25, 0.25], ["Rh", "4d", 0.75, 0.75, 0.75]], "relaxed_in": "r²SCAN", "starting_structure": "a calculated one from the Alexandria database"}, "values": {"log_moment_slope_with_log_volume": 0.9, "hydrostatic_bulk_modulus_GPa": 174}, "ground_state": {"method": "r²SCAN", "program": "dft", "energy_above_hull_meV_per_atom": 30, "magnetic_order": "ferromagnetic"}, "notes_on_the_results": {"notes": ["With 2% less and more volume (steps of 0.02 in ln V), and the shape and atoms relaxed, in the same magnetic order, the pressure changes by +3.63 and −3.32 GPa, which is a bulk modulus of 174 GPa.", "The integral of the spin density's size, which is 1.66 μB per atom, changes by −1.78% when squeezed and by +1.82% when stretched, so d ln m/d ln V is 0.90. The net moment changes by −0.012 and +0.008 μB per formula unit."]}, "run_times": {"this_property": ["r²SCAN relaxation in a fixed cell, 3 runs (4 atoms, 16×16×16 k-mesh, spin-polarised, 1 step): 6 to 14 s each on 16 vCPUs, summing to 34 s."]}}